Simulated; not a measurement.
{"formula": "RbCoNp2S4", "space_group": "Cmcm", "property": "band gap", "method": {"name": "HSE06, without phonons or spin–orbit coupling", "program": "dft", "known_error": "We have no test on such magnets, and in our tests on four magnetic dioxides of actinides HSE06 missed the measured gap by 0.3 eV on average."}, "notes": ["The least direct gap is taken within one spin.", "HSE06 can open a false gap in a magnetic chalcogenide, pnictide or intermetallic compound of V, Cr, Fe, Co or Ni that is really a metal, or make a real gap far too wide: in one of our tests three times the measured one.", "HSE06 with spin–orbit coupling isn't set up here for magnets.", "Spin–orbit coupling, which is left out, splits a partly filled f shell, and may change this gap markedly.", "Coordinates of k are in the reciprocal axes of the conventional cell.", "The remaining notes are on the crystal's structure and ground state.", "A partly filled 5f shell has several states in r²SCAN, and a calculation can end in one that is up to 0.1 eV per atom above the lowest, with another gap and another ranking of the magnetic orders. In our tests, r²SCAN's volumes for metals with moments on uranium, plutonium or americium ran from 6% too small to 15% too large.", "The ground state's moments on neptunium are the spins alone, without the orbital moments that spin–orbit coupling brings. The real moments on neptunium, and their order, may be quite different, and in many such metals they vanish.", "DFT can miss strong correlation in the 5f bands of neptunium, so the real states at the Fermi level may be quite different.", "Without a U, r²SCAN can turn an insulating sulfide or selenide with moments into a metal, as r²SCAN did GaV₄S₈ in our tests, though most such metals had no gap in HSE06 either.", "r²SCAN can give a metal moments that are too large, or that the real one lacks, and can choose the wrong order.", "r²SCAN puts the magnetic metals Cr, Fe and Co too low in energy beside many of their compounds, so this crystal's energy above the hull may be too high."], "caution": "The crystal's structure or ground state is in some doubt; see the notes after the results.", "structure": {"cell": {"a": 4.034, "b": 14.078, "c": 13.796}, "sites": [["Rb", "4c", 0, 0.1054, 0.25], ["Co", "4c", 0, 0.8378, 0.25], ["Np", "8f", 0, 0.3655, 0.0574], ["S", "4a", 0, 0, 0], ["S", "4c", 0, 0.42, 0.25], ["S", "8f", 0, 0.2594, 0.6138]], "relaxed_in": "r²SCAN", "starting_structure": "a calculated one from the Alexandria database"}, "values": {"band_gap_eV": 0.08, "gap_type": "indirect", "valence_top_at": "Γ", "conduction_bottom_at": "zone-boundary point k = (0, 1, 0)", "least_direct_gap_eV": 0.14, "least_direct_gap_at": "zone-boundary point k = (0, 1, 0)", "band_gap_with_spin_orbit_eV": null}, "ground_state": {"method": "r²SCAN", "program": "dft", "energy_above_hull_meV_per_atom": 31, "band_gap_eV": 0.0, "band_gap_with_spin_orbit_eV": 0.0, "magnetic_order": "ferrimagnetic", "kind_of_order_is_decided_in_this_method": false}, "notes_on_the_results": {"notes": ["Both edges belong to the majority spin.", "The remaining notes are on the crystal's structure and ground state.", "The magnetic order is undecided, since the runs disagree on how the lowest states rank.", "Against the structure on which the magnetic orders were first compared, the lowest one's relaxation strains the crystal by up to 1.5% and shifts atoms by up to 0.11 Å."]}, "run_times": {"this_property": ["HSE06 single point with band energies, 4 runs (16 atoms, 40 k-points, spin-polarised): from 33 min to 2.9 h (both of those: bands at 11 k-points) on 32 vCPUs (Intel Xeon), summing to 6.9 h.", "PBEsol+U single point, 2 runs (16 atoms, 10 k-points, spin-polarised): 69 s to 8.1 min each on 4 vCPUs (Intel Xeon).", "PBEsol+U search for the lowest filling of the orbitals (16 atoms, 10 k-points, spin-polarised, light settings): 10 min on 4 vCPUs (Intel Xeon).", "Together these used 221 vCPU-hours."]}}